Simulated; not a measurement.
{"formula": "NaMnAm3Ti3O12", "space_group": "P1", "property": "magnetic ordering temperature, exchange couplings and magnons", "method": {"name": "r²SCAN+U (U = 1.7 eV on Mn and 1.4 eV on Ti) fit to collinear orders' energies, with a classical Monte Carlo", "program": "The DFT code and UppASD 6.0.2", "known_error": "On oxides and fluorides with a U it was mostly too low, and came within a quarter of the measured ordering temperature for 7 of 9 in our first test but only 1 of 11 in a second, where it gave 0.1 to 2 times the measured one, and it was far too high for a ferromagnetic iodide."}, "notes": ["The couplings are from the energies of collinear orders, with the relaxed crystal held. 24 runs were made, in cells of up to 40 atoms. The k-meshes have 45 to 72 points.", "The Curie–Weiss temperature is much rougher than an ordering temperature, and can have the wrong sign where couplings compete.", "With a U the couplings and magnons may still be too strong. Classical spins order too low, which can hide that in the temperature.", "An element's sites are numbered as they come in the structure.", "The remaining notes are on the crystal's structure and ground state.", "One compound that might be among its lowest competing phases, Na₅Mn₆Am₁₁Ti₁₀O₄₈ (structure by analogy, space group P1, with 80 atoms in its primitive cell), went uncalculated, so the energy above the hull may be too low.", "Nearly all the compounds of Am from which the hull is built are copies of like elements' compounds, so a missing competing phase is likelier than usual.", "A partly filled 5f shell has several states in r²SCAN, and a calculation can end in one that is up to 0.1 eV per atom above the lowest, with another gap and another ranking of the magnetic orders. In our tests against measurement, r²SCAN bound trivalent americium too weakly, by about 0.8 eV for each Am atom, and tetravalent by 0.4. So it can make americium divalent where it really isn't.", "The ground state's moments on americium are the spins alone, without the orbital moments that spin–orbit coupling brings. In trivalent americium, the usual kind, the orbital moment cancels the spin, so americium may really have no moment.", "r²SCAN puts the filled 5f levels of americium too high and the empty ones too low, so the real gap may be much wider than r²SCAN's, as it was by 1.5 to 2 eV in our tests of three dioxides.", "r²SCAN+U can choose the wrong magnetic order, or give one to a crystal that really has none."], "caution": "The crystal's structure or ground state is in some doubt; see the notes after the results.", "structure": {"cell": {"a": 5.431, "b": 5.574, "c": 7.819, "alpha": 89.86, "beta": 90.22, "gamma": 90.11}, "sites": [["Na", "1a", 0.009, 0.0072, 0.0062], ["Mn", "1a", 0.5071, 0.9845, 0.2437], ["Am", "1a", 0.007, 0.9356, 0.4932], ["Am", "1a", 0.4945, 0.4334, 0.4948], ["Am", "1a", 0.5101, 0.5323, 0.0051], ["Ti", "1a", 0.0075, 0.4691, 0.7506], ["Ti", "1a", 0.003, 0.4775, 0.2402], ["Ti", "1a", 0.5178, 0.9787, 0.7583], ["O", "1a", 0.0788, 0.4517, 0.9961], ["O", "1a", 0.1914, 0.1957, 0.3058], ["O", "1a", 0.2053, 0.1934, 0.7006], ["O", "1a", 0.2974, 0.6826, 0.713], ["O", "1a", 0.3071, 0.6603, 0.285], ["O", "1a", 0.4322, 0.959, 0.9851], ["O", "1a", 0.5861, 0.0033, 0.512], ["O", "1a", 0.6941, 0.2939, 0.7804], ["O", "1a", 0.6946, 0.3123, 0.2193], ["O", "1a", 0.7972, 0.775, 0.7851], ["O", "1a", 0.8296, 0.7732, 0.2214], ["O", "1a", 0.9295, 0.5026, 0.5059]], "relaxed_in": "r²SCAN+U (U = 1.7 eV on Mn and 1.4 eV on Ti)", "starting_structure": "a guess, made by putting other elements into another crystal's structure, with its cell estimated from like compounds, by learned potentials and a fit to DFT's volumes"}, "values": {"neel_temperature_K": null}, "ground_state": {"method": "r²SCAN+U", "program": "dft", "energy_above_hull_meV_per_atom": 26, "magnetic_order": "antiferromagnetic"}, "notes_on_the_results": {"notes": ["Because of the f moments of Am, none of the figures below is given as a value.", "They are fitted to E = −Σ J e·e over pairs of unit vectors, so a positive J favours parallel spins. There are 16 couplings, out to 5.3 Å, which take in those of longer bonds. Of the couplings, 7 are too small to tell from none, and taken as none. The fit misses the energies by 0.65 meV per spin, where those energies span 21 meV per spin. So large a misfit could hide weak couplings that matter, so the results are rough. The spins are Mn 5.0, Am1 6.0, Am2 6.0 and Am3 6.0 μB, by the orders' net moments. Spin–orbit coupling is left out, and the functional describes the f moments of Am badly, so what follows may be far from the truth.", "The chief couplings in meV, each with the first atom's number of such neighbours and how their spins lie: Mn–Am3 −7.4 (1 at 3.14 Å, opposed); Mn–Am2 −10.8 (1 at 3.19 Å, opposed), +3.1 (1 at 3.64 Å, parallel); Mn–Am1 −6.6 (1 at 3.35 Å, opposed), −5.6 (1 at 3.35 Å, opposed); Am1–Am2 +1.4 (1 at 3.83 Å, parallel); Am1–Am3 +3.6 (1 at 5.18 Å, parallel), +3.4 (1 at 5.33 Å, parallel), +2.8 (1 at 5.33 Å, parallel).", "All of one atom's couplings add up to: Mn +33.5, Am1 +23.3, Am2 +15.3, Am3 +17.2 meV. In such a sum each counts as positive where it favours this order. In the model, parallel spins lie 15 meV per spin above this order, with the structure held.", "In the model this order is stable against every small turn, so no spiral, canting or other order lies lower.", "In a classical Monte Carlo (UppASD) it orders at 48 K, against 92 K in mean field. The Curie–Weiss temperature is −24 K for these classical spins.", "Magnons, by UppASD's linear spin-wave theory without anisotropy: their band is 12 meV wide, and long waves travel at 1.0 km/s in the fastest direction and 0.58 in the slowest.", "With the same couplings, quantum spins that all had one S would have mean-field and Curie–Weiss temperatures (S + 1)/S times as large as these classical ones. But the model's moments differ in size, and if the real spins do too, no such factor holds.", "The remaining notes are on the crystal's structure and ground state.", "The ground state's band edges weren't searched for again with spin–orbit coupling, so its gap with that may be too wide."]}, "run_times": {"this_property": ["r²SCAN+U single point, 24 runs (spin-polarised): from 73 s (20 atoms, 72 k-points) to 7.1 min (40 atoms, 48 k-points) on 16 vCPUs (Intel Xeon), summing to 95 min.", "UppASD, classical Heisenberg Monte Carlo temperature scan with the model's ground state and spin waves (8 spins and 18 couplings per cell, supercells of some thousands of spins): 25 s on 16 vCPUs (AMD EPYC).", "Together these used 26 vCPU-hours."]}}